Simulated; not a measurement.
{"formula": "Ba2CaAl2P4", "space_group": "C2/m", "property": "point defect", "of": {"defect": "V on Al's site"}, "method": {"name": "r²SCAN+rVV10 supercell at one k-point, searched from several starting structures in PBEsol, corrected for its size, and set against HSE06's band edges", "program": "VASP 6.6.1, with our DFT code for the band edges and the permittivity, and pydefect 0.10.1 for the correction", "known_error": "Twenty-nine levels of Ti to Cu, nearly all in tetrahedral semiconductors, were 0.2 eV from measured ones on average, but both in gaps of over 3.5 eV were 0.8 too high; formation energies were 0.5 eV off for Schottky and Frenkel pairs, nearly all in halides, and a like calculation of neutral oxygen vacancies was 0.8 eV off."}, "notes": ["Charges from +2 to −4 were calculated, in a supercell of 54 atoms whose images lie 10.7 Å apart. There, at one mean-value k-point, away from Γ, VASP relaxed 38 defect structures with PBEsol, and then, with r²SCAN+rVV10, the best at each charge that the defect held. A relaxation stops, often at its first step in the second functional, once it is predicted to gain under 4 meV more in the first or 8 meV in the second, and that gain is counted. One that runs out of steps may have up to 50 meV left. The size correction (after Kumagai and Oba) uses a static permittivity of 14.5 to 17.1 by axis."], "caution": "Some of these results are doubtful; see the notes after them.", "values": {"host_band_gap_eV": 1.01, "stable_charges": [2, 1, 0], "transition_levels": [{"charges": "+2/+1", "above_valence_band_eV": 0.0, "below_conduction_band_eV": 1.01}, {"charges": "+1/0", "above_valence_band_eV": 0.36, "below_conduction_band_eV": 0.65}], "formation_energy_with_fermi_level_at_valence_band_top_eV": {"+2": 0.4, "+1": 0.4, "0": 0.76, "-1": 1.85, "-2": 3.45}, "formation_energy_with_fermi_level_in_mid_gap_eV": 0.76, "growth_for_these_energies": {"favours_the_defect": "most", "chemical_potentials_from_elements_at_0_K_eV": {"V": -1.07, "Al": -0.98}, "in_equilibrium_with": ["the phases into which the crystal would decompose, in its place", "solid Ca₃Al₂P₄ from the Materials Project", "solid VP from the Materials Project", "solid Ca₃AlP₃ (structure by analogy)"]}, "unpaired_electrons": {"+2": 0, "+1": 1, "0": 2}, "capture_of_a_carrier": {"charge_before": 1, "captures": "electron", "zero_phonon_line_eV": 0.65, "relaxation_energy_eV": 0.28, "mean_phonon_energy_meV": 37, "huang_rhys_factor": 7.6, "classical_barrier_to_nonradiative_capture_eV": 0.13, "emission_peak_if_radiative_eV": 0.38, "emission_width_at_300_K_eV": 0.3}}, "structure": {"cell": {"a": 15.568, "b": 4.015, "c": 7.581, "beta": 109.69}, "sites": [["Ba", "4i", 0.1233, 0, 0.5421], ["Ca", "2a", 0, 0, 0], ["Al", "4i", 0.329, 0, 0.0229], ["P", "4i", 0.2109, 0, 0.1747], ["P", "4i", 0.4723, 0, 0.2469]], "relaxed_in": "r²SCAN+rVV10", "starting_structure": "a calculated one from the Alexandria database"}, "ground_state": {"method": "r²SCAN+rVV10", "program": "our DFT code", "energy_above_hull_meV_per_atom": 6, "magnetic_order": "none"}, "notes_on_the_results": {"notes": ["Aligned by the mean electrostatic potential, HSE06's valence-band top lies 0.27 eV below r²SCAN+rVV10's, and its conduction-band bottom 0.11 eV above r²SCAN+rVV10's, whose gap is 0.64 eV with the supercell's settings. Unless it is said below, a deep level stays put while those edges move, so its depth changes by that edge's shift.", "No negative state was found to be stable in the gap (though the crossing (0/−1) lies only 0.07 eV inside the conduction band).", "At a charge of +2, it has 4 P at 2.17 to 2.34 Å, where Al had 4 P at 2.30 to 2.48 Å. At a charge of +1, with one unpaired electron and 83% of the atoms' spin on one V, it has 4 P at 2.21 to 2.43 Å, where Al had 4 P at 2.30 to 2.48 Å. At a charge of 0, with two unpaired electrons and 90% of the atoms' spin on one V, it has 4 P at 2.29 to 2.49 Å, where Al had 4 P at 2.30 to 2.48 Å.", "These energies put the crystal 6 meV per atom above its competing phases of other formulas, which is within the functional's error, so it is taken as level with them, which narrows the chemical potentials' range or fixes them.", "At a charge of +1 the defect can capture an electron from the conduction-band bottom, which frees 0.65 eV. The atoms then move, by 2.0 amu^½ Å in mass-weighted distance, and give 0.28 eV to phonons, so the emission peaks at 0.38 eV. Of that relaxation, 0.11 eV is the correction for the cell's size, mostly for the ions' polarisation beyond it. The motion and its forces are only those within the cell. By the forces that set off that motion, the phonons' mean energy is 37 meV, and so the Huang–Rhys factor is 7.6. That makes the band 0.24 eV wide at half its height in the cold, and 0.30 eV at 300 K. The two states' parabolas cross 0.13 eV up, which is the classical barrier to capture without light. Any error in HSE06's gap passes into these energies. Stiff modes rule the phonons' mean energy, so the Huang–Rhys factor is a lower bound. This isn't the light of a transition within V's own d or f shells, which wasn't calculated. In our tests in GaN, this method's emission peaks were 0.15 to 0.9 eV too low.", "Where V has a partly filled d or f shell, its levels are less sure, since r²SCAN misplaces such a shell. That near the valence-band top, and at so high a charge, (+2/+1) may not lie in the gap at all, given the error of the correction for the cell's size.", "With the Fermi level at the valence-band top, the formation energy is 5.36 eV at a charge of −3. By these runs that charge is never stable, and in a larger cell the defect may not keep it.", "The level (+2/+1) lies inside r²SCAN's own valence band, and would leave the gap if it moved with that edge to HSE06's. Only the nearest neighbours are listed, so longer bonds may be left out.", "The remaining notes are on the crystal's structure and ground state.", "At its size, the gap in r²SCAN+rVV10 is typically 20 to 40% too narrow, by our tests, and can be under half the real one."]}, "run_times": {"this_property": ["Our DFT code, r²SCAN single point, 2 runs (9 atoms): 9 s (48 k-points) and 17 s (200 k-points) on 4 vCPUs (AMD EPYC).", "Our DFT code, r²SCAN single point with band energies (9 atoms, 108 k-points, bands at 179 k-points): 9 s on 16 vCPUs (AMD EPYC).", "Our DFT code, r²SCAN single point with band energies, 2 runs (9 atoms, 108 k-points): 12 s (bands at 37 k-points) and 20 s (bands at 32 k-points) on 4 vCPUs (AMD EPYC).", "Our DFT code, HSE06 single point with band energies (9 atoms, 80 k-points, bands at 3 k-points): 2.0 min on 16 vCPUs (AMD EPYC).", "Our DFT code, r²SCAN single point with band energies (9 atoms, 96 k-points, bands at 4 k-points): 12 s on 4 vCPUs (AMD EPYC).", "Our DFT code, r²SCAN DFPT Γ-point phonons, permittivity and Born charges with their ground state (9 atoms, 200 k-points, 945-point k-mesh for the density and further k-points of its own for the field's response): 1.7 min on 16 vCPUs (AMD EPYC).", "pydefect, finite-size charge corrections, 38 runs: 2 to 3 s each on 4 vCPUs, summing to 84 s.", "Its runs, timed or not, include those on the perfect crystal, and any on an element, but not those behind its hull of competing phases."]}}